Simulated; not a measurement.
{"formula": "Ni3Au5", "space_group": "Cmmm", "property": "Mössbauer parameters", "of": {"nucleus": "197Au"}, "method": {"name": "r²SCAN", "program": "dft", "known_error": "Those of linear gold(I) were 11 to 38% too small, and those of square-planar gold(III) up to 1.9 mm/s off, most of all where the measured one is near zero. These runs use the DFT code's usual PAW data, as the ground state did."}, "notes": ["The hyperfine field rests on the calculated magnetic order, leaves out its orbital and dipolar parts, which can be as large, and isn't given as a value. It has hardly been tested at this nucleus, and may be several times off.", "Spin–orbit coupling is left out, which can move the gradients at and beside Au. In our tests it moved some heavy elements' by next to nothing, and Bi's in Bi₂Se₃ by over half.", "The gradients are those of the magnetic state, whose order, uneven filling of the orbitals or slight distortion can give a site a gradient or an asymmetry that the structure's symmetry forbids.", "The remaining notes are on the crystal's structure and ground state.", "r²SCAN can give a metal moments that are too large, or that the real one lacks, and can choose the wrong order."], "caution": "The crystal's structure or ground state is in some doubt; see the notes after the results.", "structure": {"cell": {"a": 7.452, "b": 8.089, "c": 3.984}, "sites": [["Ni", "2a", 0, 0, 0], ["Ni", "4j", 0, 0.2536, 0.5], ["Au", "2b", 0.5, 0, 0], ["Au", "4e", 0.25, 0.25, 0], ["Au", "4h", 0.2266, 0, 0.5]], "relaxed_in": "r²SCAN", "starting_structure": "a guess, made by putting other elements into a known structure and scaling its cell"}, "values": {"sites": {"Au1": {"isomer_shift_mm_per_s": null, "quadrupole_splitting_mm_per_s": 0.7, "Vzz_1e21_V_per_m2": 6.54, "asymmetry": 0.29, "Vzz_axis": "along c", "contact_hyperfine_field_T": null}, "Au2": {"isomer_shift_mm_per_s": null, "quadrupole_splitting_mm_per_s": -0.41, "Vzz_1e21_V_per_m2": -3.79, "asymmetry": 0.34, "Vzz_axis": "at 75° to its shortest bond (to Ni)", "contact_hyperfine_field_T": null}, "Au3": {"isomer_shift_mm_per_s": null, "quadrupole_splitting_mm_per_s": 0.23, "Vzz_1e21_V_per_m2": 2.04, "asymmetry": 0.6, "Vzz_axis": "along a", "contact_hyperfine_field_T": null}}}, "ground_state": {"method": "r²SCAN", "program": "dft", "energy_above_hull_meV_per_atom": 129, "magnetic_order": "antiferromagnetic", "kind_of_order_is_decided_in_this_method": false}, "notes_on_the_results": {"notes": ["The parameters are for atoms at rest. Velocities are for the γ ray of 77.3 keV. The splitting has the sign of eQVzz, for the ground level's tabulated quadrupole moment Q of +547 mb (Stone, IAEA, INDC(NDS)-0833, 2021). A site's number counts its element's sites in the structure's order.", "At Au1 the isomer shift comes out as +0.36 mm/s.", "At Au1 the calculation gives a contact hyperfine field of size 34.1 T.", "At Au2 the isomer shift comes out as +1.19 mm/s.", "At Au2 the calculation gives a contact hyperfine field of size 10.3 T.", "At Au3 the isomer shift comes out as +1.45 mm/s.", "At Au3 the calculation gives a contact hyperfine field of zero.", "By Löwdin's projections in the DFT code, Au1's d orbitals hold 9.74 electrons, and dxy + dx²−y² − (dxz + dyz)/2 − dz² is −0.02, with z along the axis of Vzz; Au2's d orbitals hold 9.72 electrons, and dxy + dx²−y² − (dxz + dyz)/2 − dz² is +0.01, with z along the axis of Vzz; Au3's d orbitals hold 9.72 electrons, and dxy + dx²−y² − (dxz + dyz)/2 − dz² is −0.01, with z along the axis of Vzz. These counts move charge from anions to cations, so they compare only between sites with like neighbours, and to about 0.03 electron. A positive imbalance makes Vzz more positive, but uneven p orbitals, which aren't counted, often outweigh it.", "The isomer shift is against a source in Pt, from the density at the nucleus by a straight line that is fitted to the measured shifts of 12 sites. It misses those by nearly a fifth of their range, so the shift isn't given as a value.", "The remaining notes are on the crystal's structure and ground state.", "In its magnetic order, a distortion strains the crystal by up to 1.0% and shifts atoms by up to 0.01 Å, which is averaged out in the structure that is given."]}, "run_times": {"this_property": ["r²SCAN single point with electric field gradients (16 atoms, 768 k-points, spin-polarised): 4.0 min on 16 vCPUs (Intel Xeon).", "r²SCAN single point with electric field gradients on a coarser k-mesh as a check (16 atoms, 405 k-points, spin-polarised): 71 s on 16 vCPUs (Intel Xeon).", "r²SCAN single point (16 atoms, 400 k-points, spin-polarised): 99 s on 16 vCPUs (AMD EPYC).", "Together these used 1.8 vCPU-hours."]}}